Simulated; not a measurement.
{"formula": "NiSn2", "space_group": "P-1", "property": "electric field gradients and quadrupole couplings", "method": {"name": "r²SCAN", "program": "our DFT code", "known_error": "In our tests on 74 crystals, 83 quadrupole couplings of various elements lay typically 10% from the measured ones, and within 25% four times in five, though small ones can be far off."}, "notes": ["The gradients are for atoms at rest. Vzz is the tensor's principal value of largest size. A coupling is the size of eQVzz/h, for the isotope's tabulated quadrupole moment Q (Stone, IAEA, INDC(NDS)-0833, 2021). A site's number counts its element's sites in the structure's order.", "Spin–orbit coupling is left out, which can move the gradients at and beside Sn. In our tests it moved some heavy elements' by next to nothing, and Bi's in Bi₂Se₃ by over half.", "The gradient at Ni is less sure than the known error says. In our repeats of gradients over 0.3 × 10²¹ V/m² that passed our other checks, our DFT code's and VASP's sizes differed by over a quarter at 17 of 48 sites of Ni and 12 of 44 of Ir, against 4% of all others.", "The remaining notes are on the crystal's structure and ground state.", "The crystal's structure is within 0.1 Å of space group C2/m.", "r²SCAN puts grey tin, the reference for Sn, about 0.1 eV per atom too far below white tin, the metal (against the real difference in Mehl et al., arXiv:2010.07168). So a metal's formation energy can be about 0.1 eV too high for each Sn atom, as our fit to measured intermetallics also finds, with a wide scatter. That changes its energy above the hull only where elemental Sn is a competing phase."], "caution": "Some of these results are doubtful; see the notes after them.", "structure": {"cell": {"a": 4.08, "b": 5.018, "c": 6.477, "alpha": 76.27, "beta": 71.83, "gamma": 89.89}, "sites": [["Ni", "2i", 0.2163, 0.3377, 0.0693], ["Sn", "2i", 0.1662, 0.8122, 0.1691], ["Sn", "2i", 0.4202, 0.6969, 0.6541]], "relaxed_in": "r²SCAN", "starting_structure": "a calculated one from the Alexandria database"}, "values": {"sites": {"Ni": {"Vzz_1e21_V_per_m2": -2.4, "asymmetry": 0.13, "Vzz_axis": "along a", "isotope": "61Ni", "quadrupole_coupling_size_MHz": 9.4, "highest_NQR_line_MHz": 4.72}, "Sn1": {"Vzz_1e21_V_per_m2": -17.1, "asymmetry": 0.67}, "Sn2": {"Vzz_1e21_V_per_m2": 13.9, "asymmetry": 0.44}}}, "ground_state": {"method": "r²SCAN", "program": "our DFT code", "energy_above_hull_meV_per_atom": 89, "magnetic_order": "none"}, "notes_on_the_results": {"notes": ["At Ni, a coarser mesh of k-points changes the gradient by 5%.", "By Löwdin's projections, Ni's d orbitals hold 8.96 electrons, and dxy + dx²−y² − (dxz + dyz)/2 − dz² is −0.01, with z along the axis of Vzz. These counts move charge from anions to cations, so they compare only between sites with like neighbours, and to about 0.03 electron. A positive imbalance makes Vzz more positive, but uneven p orbitals, which aren't counted, often outweigh it.", "At Sn1 and Sn2, a coarser mesh of k-points may change the gradient by up to a quarter, or by 0.04 × 10²¹ V/m² where it is small.", "The remaining notes are on the crystal's structure and ground state.", "Another structure of this formula, one built by analogy with a form of PtSn₂, in space group Fm-3m, lies 78 meV per atom below the crystal."]}, "run_times": {"this_property": ["Our DFT code, r²SCAN single point with electric field gradients, 2 runs (6 atoms): 76 s (3,264 k-points) and 86 s (1,638 k-points) on 16 vCPUs (Intel Xeon).", "Our DFT code, r²SCAN single point (6 atoms, 700 k-points): 31 s on 16 vCPUs (Intel Xeon).", "Together these used 51 vCPU-minutes."]}}